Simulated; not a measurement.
{"formula": "CuCo(C2H8N2)2(C5O5)2·2H2O", "space_group": "P-1", "property": "a calculation that gave no result", "of": {"calculation": "a calculation of field gradients", "settings": {"element": "Cu", "spin_orbit": false}}, "method": {"name": "a calculation of field gradients, for the crystal as relaxed in r²SCAN+rVV10", "program": "dft"}, "notes": ["The remaining notes are on the crystal's structure and ground state.", "r²SCAN binds monovalent Cu in oxides too weakly against divalent Cu and the metal, by about 0.1 eV for each Cu atom in our test against measurement. So it makes Cu₂O unstable against CuO and Cu, though the real one is stable.", "Without a U, the gap in r²SCAN+rVV10 of a compound with moments on an open d shell can be several times too narrow.", "r²SCAN+rVV10 can choose the wrong magnetic order, or give one to a crystal that really has none."], "caution": "The crystal's structure or ground state is in some doubt; see the notes after the results.", "structure": {"cell": {"a": 7.031, "b": 8.321, "c": 9.216, "alpha": 103.3, "beta": 105.87, "gamma": 108.16}, "sites": [["N", "2i", -0.0047, 0.7502, 0.9536], ["N", "2i", 0.3152, 0.1204, 0.0411], ["H", "2i", -0.0042, 0.707, 0.8408], ["H", "2i", 0.1288, 0.7518, 0.0337], ["H", "2i", 0.1791, 0.3498, 0.9132], ["H", "2i", 0.2464, 0.5119, 0.1027], ["H", "2i", 0.2711, 0.3684, 0.4364], ["H", "2i", 0.3257, 0.553, 0.4067], ["H", "2i", 0.3341, 0.0911, 0.9338], ["H", "2i", 0.4072, 0.0739, 0.1125], ["H", "2i", 0.4241, 0.3479, 0.243], ["H", "2i", 0.4653, 0.6086, 0.9005], ["Cu", "1a", 0, 0, 0], ["Co", "1g", 0, 0.5, 0.5], ["C", "2i", 0.1052, 0.8218, 0.438], ["C", "2i", 0.1513, 0.9859, 0.3965], ["C", "2i", 0.2055, 0.3698, 0.0396], ["C", "2i", 0.2562, 0.8647, 0.5983], ["C", "2i", 0.3433, 0.1262, 0.5328], ["C", "2i", 0.387, 0.3173, 0.1144], ["C", "2i", 0.4072, 0.053, 0.66], ["O", "2i", 0.0396, 0.3331, 0.6402], ["O", "2i", 0.0503, 0.0097, 0.2762], ["O", "2i", 0.2046, 0.4472, 0.3979], ["O", "2i", 0.2466, 0.7503, 0.6671], ["O", "2i", 0.43, 0.2841, 0.538], ["O", "2i", 0.4456, 0.8654, 0.2054]], "relaxed_in": "r²SCAN+rVV10", "starting_structure": "a measured one from the Crystallography Open Database"}, "ground_state": {"method": "r²SCAN+rVV10", "program": "dft", "energy_above_hull_meV_per_atom": 202, "magnetic_order": "ferrimagnetic", "kind_of_order_is_decided_in_this_method": false}, "notes_on_the_results": {"notes": ["The electrons settled in another state when they were calculated again.", "The remaining notes are on the crystal's structure and ground state.", "The magnetic order is undecided, since the lowest states are too close to rank with confidence."]}, "run_times": {"this_calculation": ["r²SCAN+rVV10 single point with electric field gradients, 3 runs (52 atoms, 96 k-points, spin-polarised): 3.6 to 4.6 min each on 16 vCPUs (AMD EPYC), summing to 12 min."]}}